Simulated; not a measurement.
{"formula": "Cu5F8", "space_group": "C2/m", "property": "Bader charges", "method": {"name": "r²SCAN+U (U = 3 eV on Cu), with Bader's analysis of the density", "program": "our DFT code", "known_error": "In our tests on over 100 crystals, our DFT code's and VASP's mean charges of an element differed by 0.01 e in the median, and by about 0.3 e at most, in perchlorates, where our DFT code's match a calculation with all the electrons."}, "notes": ["Sites are numbered by element in the order of the structure's list, and are given only where an element's atoms differ by 0.05 e or more.", "A Bader charge is not an oxidation state: in a salt it's usually smaller, and in an alloy it also counts how the atoms share the space.", "Our own script averages the atoms' charges, and gives any maximum of the density on a bond between two like atoms of a non-metal or metalloid to those atoms.", "The remaining notes are on the crystal's structure and ground state.", "In our tests on five chlorides and bromides, the gap in r²SCAN with a U was up to 1.5 eV too narrow. We have tested no fluoride, whose gap may be several eV too narrow.", "r²SCAN+U can choose the wrong magnetic order, or give one to a crystal that really has none."], "caution": "The crystal's structure or ground state is in some doubt; see the notes after the results.", "structure": {"cell": {"a": 9.025, "b": 6.008, "c": 7.149, "beta": 126.73}, "sites": [["Cu", "2a", 0, 0, 0], ["Cu", "4h", 0, 0.2516, 0.5], ["Cu", "4i", 0.3464, 0, -0.0264], ["F", "4i", 0.1731, 0, 0.6206], ["F", "4i", 0.3273, 0, 0.3514], ["F", "8j", 0.0431, 0.2183, 0.8441]], "relaxed_in": "r²SCAN+U (U = 3 eV on Cu)", "starting_structure": "a calculated one from the Alexandria database"}, "values": {"mean_charges_e": {"Cu": 1.17, "F": -0.73}, "charges_of_unlike_sites_e": {"Cu1": 1.4, "Cu2": 1.43, "Cu3": 0.81}, "mean_basin_volumes_Å3": {"Cu": 10.7, "F": 12.7}}, "ground_state": {"method": "r²SCAN+U", "program": "our DFT code", "energy_above_hull_meV_per_atom": 109, "magnetic_order": "antiferromagnetic", "kind_of_order_is_decided_in_this_method": false}, "notes_on_the_results": {"notes": ["The remaining notes are on the crystal's structure and ground state.", "The crystal's relaxation moved far from the starting structure.", "Started from a learned potential's guess instead, DFT relaxes the crystal into another form, with space group P-1 and 12.10 Å³ per atom, which is 11 meV per atom lower, and which the energy above the hull doesn't count.", "The lowest calculated mixture of competing phases rests on the fitted energy of Cu, with which that metal's compounds are usually off by 0.1 eV for each of its atoms, and seldom by over 0.3. Alloys and other metal-rich compounds of Cu are left out in r²SCAN+U, and one of them might lower the mixture.", "The magnetic order is undecided, since the lowest states are too close to rank with confidence.", "The gap depends on the order: in r²SCAN+U and on the same k-points, another state, with a net moment of 3.0 μB per formula unit, has a gap that is 0.13 eV narrower."]}, "run_times": {"this_property": ["Our DFT code, r²SCAN+U single point with Bader charges (26 atoms, 126 k-points, spin-polarised): 82 s on 16 vCPUs (AMD EPYC)."]}}